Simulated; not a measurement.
{"formula": "Tm(OH)2Cl", "space_group": "P2_1/m", "property": "orbital make-up of the electronic states", "method": {"name": "r²SCAN+rVV10, with Löwdin's projections of the states", "program": "our DFT code", "known_error": "In our tests on 61 crystals, our DFT code and VASP agreed within 0.05 eV on a centre and 1 point on a share nine times in ten, but another choice of orbitals often changes a share by 10 to 60% of itself, and typically moves a centre by 0.1 eV, or by 0.3 for an early metal's d and 0.7 for a metal's p."}, "notes": ["Our DFT code projects the states on free atoms' orbitals, made orthogonal by Löwdin's method, and our own script averages over energy, so counts and shares are approximate.", "A shell's centre is the mean energy of the middle 80% of its filled states, over all its element's atoms, and its marks are the means around their 10% and 90% points. Its count includes its share of the bonds, so a formally empty shell has one too.", "What a shell has below the lowest energy that is counted, as in the 2s bands of N, O and F, is left out, so its count can be short.", "Energies are from the valence-band top, and states are counted down to −12 eV. A shell may have gaps between its marks, so its centre is a mean and needn't be a level. Weight in a distant band can pull a mark far out, and the centre too.", "The shares of the highest filled and the lowest empty state are means over any states that are degenerate with them. Those within 0.3 eV can differ, since a flatter band nearby can outweigh that state.", "The rest of the states lies in shells that aren't named, such as most elements' outer s, or in no orbital, as between the atoms. Most metals' empty p shells aren't projected on, so their neighbours' counts and shares take in part of that weight.", "The d shell of Tm is wide enough to take in part of the neighbours' states, so its weight in the filled states can be too high.", "The remaining notes are on the crystal's structure and ground state.", "Tm is calculated as trivalent, with its 4f electrons held in the core, so their moment and levels are left out. Its PAW file is pslibrary's, regenerated with an added f projector that was set by agreement with VASP.", "Tm's empty 4f level may really lie below the conduction band, and narrow the gap.", "The gap in r²SCAN+rVV10 is usually too narrow, unless a real 4f level lies inside it."], "structure": {"cell": {"a": 6.102, "b": 3.512, "c": 6.523, "beta": 105.54}, "sites": [["Tm", "2e", 0.2183, 0.25, 0.3917], ["O", "2e", 0.0454, 0.25, 0.6603], ["O", "2e", 0.6048, 0.25, 0.408], ["H", "2e", 0.1375, 0.25, 0.8066], ["H", "2e", 0.6255, 0.25, 0.2658], ["Cl", "2e", 0.7281, 0.25, 0.9256]], "relaxed_in": "r²SCAN+rVV10", "starting_structure": "a measured one from the Crystallography Open Database"}, "values": {"filled_shells": {"Tm 5d": {"electrons_per_atom": 1.2, "centre_eV": -3.04, "lower_mark_eV": -6.0, "upper_mark_eV": -1.3}, "O 2p": {"electrons_per_atom": 5.0, "centre_eV": -3.02, "lower_mark_eV": -6.0, "upper_mark_eV": -1.0}, "H 1s": {"electrons_per_atom": 0.3, "centre_eV": -5.7, "lower_mark_eV": -6.4, "upper_mark_eV": -3.8}, "Cl 3p": {"electrons_per_atom": 5.5, "centre_eV": -1.48, "lower_mark_eV": -3.0, "upper_mark_eV": -0.5}}, "shares_within_0.3_eV_of_the_valence_band_top_percent": {"Cl 3p": 75, "O 2p": 24, "Tm 5d": 1, "the rest": 1}, "shares_within_0.3_eV_of_the_conduction_band_bottom_percent": {"Tm 5d": 76, "H 1s": 4, "O 2p": 3, "Cl 3p": 1, "the rest": 16}, "shares_of_the_highest_filled_state_percent": {"Cl 3p": 69, "O 2p": 30, "the rest": 1}, "shares_of_the_lowest_empty_state_percent": {"Tm 5d": 75, "H 1s": 5, "O 2p": 3, "the rest": 17}}, "ground_state": {"method": "r²SCAN+rVV10", "program": "our DFT code", "energy_above_hull_meV_per_atom": 0, "magnetic_order_without_4f_moments": "none"}, "run_times": {"this_property": ["Our DFT code, r²SCAN+rVV10 single point with density of states (12 atoms, 140 k-points, 1,440-point k-mesh for the density of states): 16 s on 16 vCPUs (AMD EPYC)."]}}